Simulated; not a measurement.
{"formula": "V8Mn2Co", "space_group": "C2/m", "property": "Bader charges", "method": {"name": "r²SCAN, with Bader's analysis of the density", "program": "our DFT code", "known_error": "In our tests on over 100 crystals, our DFT code's and VASP's mean charges of an element differed by 0.01 e in the median, and by about 0.3 e at most, in perchlorates, where our DFT code's match a calculation with all the electrons."}, "notes": ["Sites are numbered by element in the order of the structure's list, and are given only where an element's atoms differ by 0.05 e or more.", "A Bader charge is not an oxidation state: in a salt it's usually smaller, and in an alloy it also counts how the atoms share the space.", "Our own script averages the atoms' charges, and gives any maximum of the density on a bond between two like atoms of a non-metal or metalloid to those atoms.", "Electrons between the atoms, as in an electride, count as an atom's unless the density has a maximum there.", "The remaining notes are on the crystal's structure and ground state.", "r²SCAN puts the magnetic metals Cr, Fe and Co too low in energy beside many of their compounds, so one that has been made can seem unstable, most of all where that element is among its competing phases.", "r²SCAN can give a metal moments that are too large, or that the real one lacks, and can choose the wrong order."], "structure": {"cell": {"a": 12.116, "b": 4.073, "c": 6.378, "beta": 120.57}, "sites": [["V", "4i", 0.0949, 0, 0.4542], ["V", "4i", 0.1807, 0, 0.9169], ["V", "4i", 0.3605, 0, 0.8091], ["V", "4i", 0.4517, 0, 0.2735], ["Mn", "4i", 0.2733, 0, 0.365], ["Co", "2a", 0, 0, 0]], "relaxed_in": "r²SCAN", "starting_structure": "a calculated one from the Alexandria database"}, "values": {"mean_charges_e": {"V": 0.4, "Mn": -0.96, "Co": -1.26}, "charges_of_unlike_sites_e": {"V1": 0.48, "V2": 0.33, "V3": 0.57, "V4": 0.22}, "mean_basin_volumes_Å3": {"V": 11.4, "Mn": 14.4, "Co": 15.2}}, "ground_state": {"method": "r²SCAN", "program": "our DFT code", "energy_above_hull_meV_per_atom": 43, "magnetic_order": "ferromagnetic"}, "run_times": {"this_property": ["Our DFT code, r²SCAN single point with Bader charges (11 atoms, 648 k-points, spin-polarised): 2.4 min on 16 vCPUs (AMD EPYC)."]}}